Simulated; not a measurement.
{"material": "amorphous SiO₂/largely crystalline HfO₂ with an oxide layer of 50% Ge and 50% In", "family": "dipole layers between amorphous silica and largely crystalline hafnia", "design": {"dopant": "In", "codopant": "Ge", "share": 50}, "added_cations_1e14_per_cm2": {"Ge": 3.63, "In": 3.63}, "method": "Learned potentials made this structure. NEP89 quenched the two films, and PET-MAD relaxed them, and then, with every mass set to 25 u, melted the middle of the stack at 5000 K, held it at 3200 K for 4.5 ps, cooled it to 1400 K in 9 ps and then to 100 K, and relaxed it. r²SCAN at 500 eV (PAW, Γ point, dipole correction) then relaxed it for up to 12 steps, towards 0.12 eV/Å. Atoms tagged 0 stayed where the potentials put them, and those tagged 2 moved as one body. The undoped stacks' and crystalline oxides' values were calculated beforehand in the DFT code, with the same PAW files. A threshold shift is the vacuum step of a blank, which is the same stack with a layer of HfO₂, less this stack's.", "check_against_measurements": "This method missed its check: for six elements, differences between mean shifts were 0.32 V off, where 0.25 was allowed and predicting no change gives 0.44. That supports a large change's direction, and not its size. The other quantities are unchecked. No measured shift was compared for Ge. No measured shift was compared for In.", "limits": "There is no silicon channel, gate metal or fixed charge, and the layer was put at the interface by hand. The potentials have no explicit long-range electrostatics. PET-MAD's energies favour large dipoles more than r²SCAN's do, so it probably exaggerates differences between layers. The slab's free faces can set its gap. The melt's height is fixed by an assumed volume for each oxide, which the added thickness mostly repeats.", "note": "This is one small glass. Its step scatters from glass to glass by 0.6 to 1.2 V, depending on the layer, so only the mean of many is a prediction. A state's shares are as the DFT code divides it among the atoms, and another division would give other shares.", "zero_of_the_shifts": "The blank only adds HfO₂ to HfO₂, which should shift nothing, yet its vacuum step lies 0.26 ± 0.05 V from that of the stack with no layer, for an unknown cause. So the zero of these shifts is unsure by about that much, and those from the blank were mostly more negative than the measured ones. This layer's mean shift is negative from the blank and positive from the stack with no layer, so the calculation doesn't show which way it moves a threshold.", "threshold_shift_of_all_cells_V": {"mean": -0.031, "standard_error": 0.067, "cells": 126, "mean_from_the_stack_with_no_layer": 0.234}, "r2SCAN": {"vacuum_step_hafnia_less_silica_eV": -2.059, "slab_gap_eV": 3.167, "highest_filled_state_shares": {"O": 0.95, "Si": 0.0, "Hf": 0.0, "In": 0.04, "Ge": 0.0}, "lowest_empty_state_shares": {"O": 0.58, "Si": 0.01, "Hf": 0.09, "In": 0.18, "Ge": 0.14}, "threshold_shift_V": 0.969, "largest_force_left_eV_per_angstrom": 0.101, "dopants": {"Ge": {"effective_coordination_number": 4.15, "oxygen_bond_angstrom": 1.787, "share_of_its_oxygens_on_Si": 0.07, "share_of_its_oxygens_on_Hf": 0.73}, "In": {"effective_coordination_number": 4.02, "oxygen_bond_angstrom": 2.087, "share_of_its_oxygens_on_Si": 0.19, "share_of_its_oxygens_on_Hf": 0.62}}, "Si_O_Si_bridges": 45, "oxygens_on_one_Si": 6, "O_O_bonds": 0}, "structure_from_the_learned_potentials": {"cell_angstrom": [10.5, 10.5, 29.0], "elements": "O O O Si O O Si Si O O O O O O Si O O Si Si O O O Si O O Si Si Si Si O O O Si Si O O O O O O O O O Si O Si O O O O O O Si Si Si O Si O Si O Si O O Si O Si Si O O O O O O O Hf Hf O O O Hf O O O Hf O Hf Hf O O O O Hf O Hf O O Hf O Hf O Hf O O Hf O Hf O O O O O O Hf O O O O Hf Hf Hf O O O O O Hf O Hf O O O Hf Hf Hf O O Hf O Hf O O O O O In Ge O O O O O In O O O In O Ge O O O Ge O In O Ge", "tags": "0101010001001100011110011111000000101000011100110011001110000000111100112121111221111222211111112111122221221222211122112221111212112112212211211111111111111111111111", "positions_angstrom": [[1.491, 1.993, 8.709], [2.252, 4.229, 9.986], [9.067, 2.102, 5.203], [4.209, 2.552, 11.674], [9.126, 8.83, 7.361], [4.106, 5.928, 11.053], [10.117, 4.784, 8.085], [3.852, 3.66, 6.372], [1.049, 8.034, 7.428], [5.478, 8.278, 10.012], [8.272, 7.332, 5.36], [5.706, 0.946, 7.93], [7.282, 2.176, 9.59], [0.199, 10.174, 8.867], [5.2, 6.271, 6.987], [8.322, 10.027, 5.166], [3.523, 3.583, 7.932], [0.905, 0.82, 9.746], [2.841, 4.993, 11.293], [1.478, 5.756, 11.704], [6.072, 9.752, 12.087], [2.605, 4.09, 5.46], [10.39, 8.672, 8.363], [10.382, 1.501, 10.804], [9.548, 6.326, 11.742], [7.241, 3.024, 10.951], [6.709, 9.102, 10.765], [0.022, 5.122, 11.262], [1.323, 4.971, 5.834], [8.034, 4.657, 5.557], [4.728, 7.453, 5.981], [4.507, 6.543, 8.434], [7.152, 0.854, 8.681], [3.943, 8.838, 6.277], [2.768, 8.098, 10.152], [4.949, 4.838, 6.282], [10.19, 4.78, 9.691], [9.481, 3.463, 7.381], [6.614, 1.457, 5.484], [8.233, 0.871, 7.462], [0.058, 4.29, 5.095], [7.282, 10.093, 9.633], [10.395, 3.772, 12.138], [4.063, 7.958, 9.161], [1.112, 4.947, 7.462], [1.286, 8.006, 5.815], [8.077, 8.325, 11.23], [3.788, 2.192, 10.148], [4.82, 10.1, 5.85], [6.773, 6.34, 7.248], [7.495, 4.58, 10.638], [9.991, 7.674, 9.536], [9.26, 3.594, 5.764], [5.319, 1.043, 6.34], [2.744, 2.958, 9.157], [4.06, 1.288, 12.609], [9.859, 2.246, 12.151], [9.29, 6.03, 7.445], [9.034, 8.709, 5.736], [0.013, 8.662, 5.087], [8.076, 6.075, 6.364], [2.578, 8.879, 5.426], [1.52, 6.485, 5.337], [8.101, 0.973, 5.839], [6.458, 6.634, 13.17], [2.014, 9.032, 11.293], [9.625, 7.808, 11.105], [0.438, 8.648, 11.648], [3.565, 8.89, 7.856], [4.25, 2.17, 5.944], [2.015, 0.039, 10.641], [5.758, 3.069, 11.675], [6.865, 5.428, 23.207], [4.69, 6.238, 15.629], [4.153, 5.665, 23.307], [4.724, 9.143, 19.59], [8.239, 2.335, 12.036], [9.312, 5.161, 14.961], [2.614, 6.853, 20.355], [4.27, 1.763, 23.346], [8.177, 0.314, 23.349], [3.321, 3.769, 12.283], [6.141, 0.134, 19.79], [9.559, 8.85, 19.664], [3.183, 0.649, 17.532], [6.934, 7.356, 22.52], [1.371, 3.621, 21.738], [5.231, 7.378, 23.74], [10.451, 3.546, 23.326], [7.82, 10.354, 16.06], [1.906, 5.668, 15.104], [1.426, 10.349, 17.886], [0.078, 5.416, 17.192], [3.933, 1.658, 16.116], [8.352, 1.365, 20.972], [0.388, 10.494, 16.058], [9.527, 9.136, 23.142], [2.842, 8.873, 18.596], [9.556, 1.756, 19.33], [0.037, 7.734, 15.088], [4.021, 5.37, 19.581], [7.993, 8.114, 23.913], [8.28, 6.238, 21.376], [9.143, 5.165, 22.9], [5.66, 2.012, 21.913], [6.925, 0.364, 17.695], [2.684, 2.172, 22.264], [4.863, 5.452, 21.492], [0.65, 10.215, 19.919], [2.299, 5.078, 22.744], [2.948, 0.054, 23.506], [8.452, 9.069, 21.431], [6.355, 3.934, 21.758], [7.566, 4.1, 20.16], [3.39, 9.746, 21.151], [2.291, 4.123, 19.909], [10.226, 6.825, 23.386], [4.142, 8.992, 22.976], [6.551, 7.072, 17.841], [8.95, 4.007, 16.604], [4.6, 3.713, 23.821], [5.461, 0.073, 23.466], [7.988, 3.352, 22.805], [4.773, 0.201, 15.092], [0.207, 7.109, 19.962], [9.068, 5.544, 19.614], [5.334, 5.326, 17.97], [9.354, 1.857, 22.683], [3.195, 3.778, 16.78], [0.175, 0.408, 23.294], [2.662, 6.14, 17.89], [6.402, 3.635, 18.329], [6.797, 0.172, 21.84], [4.519, 10.062, 13.253], [8.819, 10.39, 18.606], [2.846, 7.406, 23.202], [1.656, 0.276, 21.773], [5.885, 9.05, 17.813], [1.263, 6.883, 21.995], [5.768, 8.827, 21.573], [0.311, 1.954, 21.152], [10.447, 5.08, 21.322], [0.805, 8.852, 22.109], [5.103, 3.634, 19.852], [6.043, 5.676, 11.506], [0.23, 6.076, 15.496], [5.619, 1.949, 17.355], [2.295, 1.718, 14.968], [5.182, 7.227, 19.509], [10.442, 2.79, 16.065], [10.292, 1.46, 13.511], [6.752, 5.766, 14.914], [7.054, 3.974, 15.934], [2.929, 9.066, 12.626], [0.432, 8.444, 17.928], [1.392, 3.741, 17.989], [7.516, 7.359, 16.122], [1.757, 7.454, 18.835], [8.209, 7.487, 18.978], [9.951, 3.778, 18.957], [7.881, 5.219, 17.969], [0.59, 1.49, 15.086], [8.07, 2.307, 17.987], [9.14, 8.895, 15.88], [0.852, 1.713, 18.361], [3.27, 5.496, 16.21]]}, "structure_after_r2SCAN": {"cell_angstrom": [10.5, 10.5, 29.0], "elements": "O O O Si O O Si Si O O O O O O Si O O Si Si O O O Si O O Si Si Si Si O O O Si Si O O O O O O O O O Si O Si O O O O O O Si Si Si O Si O Si O Si O O Si O Si Si O O O O O O O Hf Hf O O O Hf O O O Hf O Hf Hf O O O O Hf O Hf O O Hf O Hf O Hf O O Hf O Hf O O O O O O Hf O O O O Hf Hf Hf O O O O O Hf O Hf O O O Hf Hf Hf O O Hf O Hf O O O O O In Ge O O O O O In O O O In O Ge O O O Ge O In O Ge", "tags": "0101010001001100011110011111000000101000011100110011001110000000111100112121111221111222211111112111122221221222211122112221111212112112212211211111111111111111111111", "positions_angstrom": [[1.491, 1.993, 8.709], [2.198, 4.227, 9.962], [9.067, 2.102, 5.203], [4.179, 2.666, 11.685], [9.126, 8.83, 7.361], [3.941, 6.057, 10.907], [10.117, 4.784, 8.085], [3.852, 3.66, 6.372], [1.049, 8.034, 7.428], [5.527, 8.196, 10.044], [8.272, 7.332, 5.36], [5.706, 0.946, 7.93], [7.214, 2.218, 9.507], [0.226, 10.17, 8.827], [5.2, 6.271, 6.987], [8.322, 10.027, 5.166], [3.523, 3.583, 7.932], [0.796, 0.878, 9.706], [2.768, 5.058, 11.233], [1.41, 5.825, 11.632], [6.049, 9.823, 12.074], [2.605, 4.09, 5.46], [10.39, 8.672, 8.363], [10.103, 1.604, 10.527], [9.478, 6.308, 11.718], [7.073, 3.281, 10.69], [6.728, 9.133, 10.805], [-0.009, 5.129, 11.236], [1.323, 4.971, 5.834], [8.034, 4.657, 5.557], [4.728, 7.453, 5.981], [4.507, 6.543, 8.434], [7.152, 0.854, 8.681], [3.943, 8.838, 6.277], [2.763, 8.295, 10.153], [4.949, 4.838, 6.282], [10.131, 4.769, 9.687], [9.481, 3.463, 7.381], [6.614, 1.457, 5.484], [8.233, 0.871, 7.462], [0.058, 4.29, 5.095], [7.261, 10.098, 9.64], [10.452, 3.747, 12.082], [4.026, 7.961, 9.172], [1.112, 4.947, 7.462], [1.286, 8.006, 5.815], [8.112, 8.401, 11.281], [3.711, 2.18, 10.204], [4.82, 10.1, 5.85], [6.773, 6.34, 7.248], [7.228, 4.773, 10.116], [9.996, 7.701, 9.563], [9.26, 3.594, 5.764], [5.319, 1.043, 6.34], [2.729, 2.957, 9.157], [4.174, 1.467, 12.741], [9.645, 2.351, 11.892], [9.29, 6.03, 7.445], [9.034, 8.709, 5.736], [0.013, 8.662, 5.087], [8.076, 6.075, 6.364], [2.578, 8.879, 5.426], [1.52, 6.485, 5.337], [8.101, 0.973, 5.839], [6.193, 6.759, 12.817], [1.972, 9.154, 11.325], [9.636, 7.814, 11.136], [0.445, 8.636, 11.7], [3.565, 8.89, 7.856], [4.25, 2.17, 5.944], [1.815, 0.186, 10.768], [5.658, 3.295, 11.51], [6.068, 5.345, 22.681], [3.951, 6.042, 15.015], [3.356, 5.582, 22.781], [3.948, 9.072, 19.066], [8.102, 2.787, 11.828], [8.554, 5.044, 14.5], [1.809, 6.735, 19.83], [3.473, 1.679, 22.82], [7.38, 0.23, 22.823], [3.264, 3.879, 12.271], [5.347, 0.05, 19.257], [8.728, 8.76, 19.117], [2.461, 0.598, 17.245], [6.138, 7.272, 21.995], [0.574, 3.538, 21.212], [4.434, 7.295, 23.214], [9.654, 3.462, 22.8], [7.089, 10.27, 15.411], [1.126, 5.519, 14.642], [0.683, 10.24, 17.43], [-0.692, 5.35, 16.743], [3.221, 1.644, 15.856], [7.567, 1.265, 20.446], [-0.324, 10.392, 15.627], [8.73, 9.052, 22.616], [2.066, 8.744, 18.079], [8.753, 1.61, 18.792], [-0.706, 7.622, 14.589], [3.242, 5.287, 19.052], [7.196, 8.03, 23.388], [7.483, 6.155, 20.85], [8.346, 5.082, 22.375], [4.863, 1.929, 21.388], [6.071, 0.256, 17.01], [1.887, 2.088, 21.739], [4.066, 5.369, 20.966], [-0.203, 10.141, 19.401], [1.502, 4.994, 22.218], [2.151, -0.029, 22.98], [7.655, 8.986, 20.906], [5.558, 3.85, 21.233], [6.818, 4.005, 19.657], [2.586, 9.66, 20.62], [1.499, 4.039, 19.383], [9.429, 6.742, 22.861], [3.346, 8.909, 22.45], [5.784, 6.971, 17.35], [8.208, 3.863, 16.137], [3.803, 3.629, 23.295], [4.664, -0.01, 22.941], [7.191, 3.269, 22.279], [4.442, 0.172, 15.192], [-0.592, 7.026, 19.45], [8.32, 5.452, 19.1], [4.575, 5.233, 17.444], [8.557, 1.774, 22.157], [2.454, 3.676, 16.326], [-0.622, 0.324, 22.768], [1.927, 6.058, 17.352], [5.684, 3.583, 17.868], [6.0, 0.089, 21.315], [4.525, 10.157, 13.288], [7.967, 10.258, 18.027], [2.049, 7.322, 22.676], [0.86, 0.192, 21.247], [5.131, 8.929, 17.305], [0.466, 6.8, 21.469], [4.971, 8.743, 21.047], [-0.482, 1.87, 20.629], [9.651, 4.987, 20.793], [0.008, 8.768, 21.584], [4.337, 3.575, 19.361], [5.949, 6.038, 10.992], [-0.535, 5.966, 15.032], [4.859, 1.946, 17.037], [1.705, 1.485, 14.586], [4.387, 7.14, 18.999], [9.854, 2.763, 15.601], [9.808, 1.322, 13.124], [6.065, 5.635, 14.424], [6.314, 3.845, 15.449], [2.947, 9.227, 12.616], [-0.344, 8.343, 17.421], [0.602, 3.628, 17.48], [6.752, 7.283, 15.655], [0.966, 7.334, 18.303], [7.419, 7.369, 18.488], [9.145, 3.651, 18.421], [7.146, 5.13, 17.443], [-0.011, 1.38, 14.72], [7.331, 2.186, 17.402], [8.373, 8.773, 15.339], [0.076, 1.602, 17.869], [2.533, 5.379, 15.687]]}, "run_times": ["melt and quench of 2 cells with the learned potential PET-MAD, 64 runs (166 atoms): 2,093 to 8,731 s each on 4 vCPUs (AMD EPYC, Intel Xeon).", "r²SCAN relaxation, 128 runs (166 atoms): 123 to 1,197 s each on 16 vCPUs (AMD EPYC, Intel Xeon).", "HSE06 single point, 4 runs (166 atoms): 577 to 977 s each on 16 vCPUs (AMD EPYC, Intel Xeon)."]}